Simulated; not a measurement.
{"formula": "K3VO4", "space_group": "I-42m", "property": "orbital make-up of the electronic states", "method": {"name": "r²SCAN, with Löwdin's projections of the states", "program": "our DFT code", "known_error": "In our tests on 61 crystals, our DFT code and VASP agreed within 0.05 eV on a centre and 1 point on a share nine times in ten, but another choice of orbitals often changes a share by 10 to 60% of itself, and typically moves a centre by 0.1 eV, or by 0.3 for an early metal's d and 0.7 for a metal's p."}, "notes": ["Our DFT code projects the states on free atoms' orbitals, made orthogonal by Löwdin's method, and our own script averages over energy, so counts and shares are approximate.", "A shell's centre is the mean energy of the middle 80% of its filled states, over all its element's atoms, and its marks are the means around their 10% and 90% points. Its count includes its share of the bonds, so a formally empty shell has one too.", "What a shell has below the lowest energy that is counted, as in the 2s bands of N, O and F, is left out, so its count can be short.", "Energies are from the valence-band top, and states are counted down to −12 eV, or −17 for K 3p. A shell may have gaps between its marks, so its centre is a mean and needn't be a level. Weight in a distant band can pull a mark far out, and the centre too.", "The shares of the highest filled and the lowest empty state are means over any states that are degenerate with them. Those within 0.3 eV can differ, since a flatter band nearby can outweigh that state.", "The rest of the states lies in shells that aren't named, such as most elements' outer s, or in no orbital, as between the atoms. At the lowest empty state it is so large that the named shells are a poor description. Most metals' empty p shells aren't projected on, so their neighbours' counts and shares take in part of that weight.", "The remaining notes are on the crystal's structure and ground state.", "In a chromate or an alkali metal's vanadate, the gap in r²SCAN can be too wide, as four were by 15 to 23% in our tests."], "caution": "The crystal's structure or ground state is in some doubt; see the notes after the results.", "values": {"filled_shells": {"K 3p": {"electrons_per_atom": 6.0, "centre_eV": -11.91, "lower_mark_eV": -12.4, "upper_mark_eV": -11.6}, "V 3d": {"electrons_per_atom": 3.0, "centre_eV": -2.44, "lower_mark_eV": -2.6, "upper_mark_eV": -2.3}, "O 2p": {"electrons_per_atom": 5.0, "centre_eV": -1.36, "lower_mark_eV": -2.5, "upper_mark_eV": -0.1}}, "shares_within_0.3_eV_of_the_valence_band_top_percent": {"O 2p": 97, "the rest": 2}, "shares_within_0.3_eV_of_the_conduction_band_bottom_percent": {"V 3d": 59, "O 2p": 21, "the rest": 20}, "shares_of_the_highest_filled_state_percent": {"O 2p": 98, "the rest": 2}, "shares_of_the_lowest_empty_state_percent": {"V 3d": 2, "O 2p": 1, "the rest": 96}}, "structure": {"cell": {"a": 5.596, "c": 10.262}, "sites": [["K", "2a", 0, 0, 0], ["K", "4d", 0, 0.5, 0.25], ["V", "2b", 0, 0, 0.5], ["O", "8i", 0.1787, 0.1787, 0.4045]], "relaxed_in": "r²SCAN", "starting_structure": "a calculated one from the Materials Project"}, "ground_state": {"method": "r²SCAN", "program": "our DFT code", "energy_above_hull_meV_per_atom": 71, "magnetic_order": "none"}, "notes_on_the_results": {"notes": ["The highest energy at which K 3p holds most of the states is −11.58 eV, and the next band begins 8.85 eV above that.", "The remaining notes are on the crystal's structure and ground state.", "The crystal's relaxation moved far from the starting structure.", "The crystal lies 71 meV per atom above another structure of this formula, one built by analogy with a form of K₃PO₄, in space group Pnma.", "Another structure of this formula, one from the Materials Project in space group P2_13, lies 55 meV per atom below the crystal."]}, "run_times": {"this_property": ["Our DFT code, r²SCAN single point with density of states (8 atoms, 5×5×5 k-mesh, 11×11×11 k-mesh for the density of states): 12 s on 16 vCPUs (AMD EPYC)."]}}